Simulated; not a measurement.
{"series": "Exchange of hydroxide, oxide or water for C₄H₆O₆, to give M(III) with 1 × L-tartrate, at a net charge of −1", "what_changes": "the element M", "about": "These values are gathered from the members' own records, and the series may have further members that aren't given here. A pair of members is compared in the methods that have both. The methods disagree on it if two put it in opposite orders, each by more than any stated margin, and it's otherwise too close to tell if one is within that margin. Signs are counted likewise. A percentage is null where the mean size is within the margin. Agreement between methods doesn't show that they're right.", "quantities": [{"quantity": "log₁₀ K of exchange, with 12 outer waters", "methods_and_checks": ["Single points in def2-TZVPD and SMD water, with any CCSD(T) in a local approximation (DLPNO) and near its basis limit, on B3LYP-D4's structures and vibrations of the lowest forms that a learned potential proposed, at 25 °C. Any CCSD(T) has ωB97M-V's outer waters. All methods share their arrangements, which scatter by about 6 kJ/mol a solute, so small differences between members may be chance. We found too few measured constants of this sort to check it. As a rough guide, this is the check of our binding constants. Against 553 binding constants that were measured, or follow from measured constants, ωB97M-V's values with 12 outer waters were 2.5 powers of ten off on average (50% of their mean size), with a mean error of +1.8."], "members": [{"member": "B", "note": "[B(OH)₄]⁻ + C₄H₆O₆ ⇌ [B(C₄H₄O₆)(OH)₂]⁻ + 2 H₂O.", "ωB97M-V": 7.7, "PBE0-D3(BJ)": 8.0, "r²SCAN-D4": 6.3, "CCSD(T)": 8.3}, {"member": "Sb", "note": "[Sb(OH)₄]⁻ + C₄H₆O₆ ⇌ [Sb(C₄H₃O₆)(OH)(H₂O)]⁻ + 2 H₂O.", "ωB97M-V": 15.3, "PBE0-D3(BJ)": 14.8, "r²SCAN-D4": 13.2}], "agreement": {"margin": 0.5, "all methods": {"on_each_member's_sign": {"agree": 2, "disagree": 0}, "on_each_pair's_order": {"agree": 1, "disagree": 0}}, "PBE0-D3(BJ) against ωB97M-V": {"on_each_member's_sign": {"agree": 2, "disagree": 0}, "on_each_pair's_order": {"agree": 1, "disagree": 0}, "mean_difference": -0.1, "mean_absolute_difference_as_percent_of_the_mean_size": 3.5, "mean_absolute_difference_in_changes_between_members_as_percent_of_their_mean_size": 10.5}, "r²SCAN-D4 against ωB97M-V": {"on_each_member's_sign": {"agree": 2, "disagree": 0}, "on_each_pair's_order": {"agree": 1, "disagree": 0}, "mean_difference": -1.75, "mean_absolute_difference_as_percent_of_the_mean_size": 15.2, "mean_absolute_difference_in_changes_between_members_as_percent_of_their_mean_size": 9.2}}}, {"quantity": "log₁₀ K of exchange, with no outer waters", "methods_and_checks": ["Single points in def2-TZVPD and SMD water, with any CCSD(T) in a local approximation (DLPNO) and near its basis limit, on B3LYP-D4's structures and vibrations of the lowest forms that a learned potential proposed, at 25 °C. Each species' form was chosen by ωB97M-V, allowing for outer waters, and so needn't be its lowest without them, or in another method. We found too few measured constants of this sort to check it. As a rough guide, this is the check of our binding constants. Against 553 binding constants that were measured, or follow from measured constants, ωB97M-V's values with no outer waters were 9.3 powers of ten off on average (185% of their mean size), with a mean error of +9.3."], "members": [{"member": "B", "note": "[B(OH)₄]⁻ + C₄H₆O₆ ⇌ [B(C₄H₄O₆)(OH)₂]⁻ + 2 H₂O.", "ωB97M-V": 10.8, "PBE0-D3(BJ)": 11.3, "r²SCAN-D4": 11.0, "LC-ωPBE-D3(BJ)": 11.4, "CCSD(T)": 11.4}, {"member": "Sb", "note": "[Sb(OH)₄]⁻ + C₄H₆O₆ ⇌ [Sb(C₄H₃O₆)(OH)]⁻ + 3 H₂O.", "ωB97M-V": 16.0, "PBE0-D3(BJ)": 16.5, "r²SCAN-D4": 14.9, "LC-ωPBE-D3(BJ)": 17.3, "CCSD(T)": 17.6}], "agreement": {"margin": 0.5, "all methods": {"on_each_member's_sign": {"agree": 2, "disagree": 0}, "on_each_pair's_order": {"agree": 1, "disagree": 0}}, "PBE0-D3(BJ) against ωB97M-V": {"on_each_member's_sign": {"agree": 2, "disagree": 0}, "on_each_pair's_order": {"agree": 1, "disagree": 0}, "mean_difference": 0.5, "mean_absolute_difference_as_percent_of_the_mean_size": 3.7, "mean_absolute_difference_in_changes_between_members_as_percent_of_their_mean_size": 0.0}, "r²SCAN-D4 against ωB97M-V": {"on_each_member's_sign": {"agree": 2, "disagree": 0}, "on_each_pair's_order": {"agree": 1, "disagree": 0}, "mean_difference": -0.45, "mean_absolute_difference_as_percent_of_the_mean_size": 4.9, "mean_absolute_difference_in_changes_between_members_as_percent_of_their_mean_size": 25.0}, "LC-ωPBE-D3(BJ) against ωB97M-V": {"on_each_member's_sign": {"agree": 2, "disagree": 0}, "on_each_pair's_order": {"agree": 1, "disagree": 0}, "mean_difference": 0.95, "mean_absolute_difference_as_percent_of_the_mean_size": 7.1, "mean_absolute_difference_in_changes_between_members_as_percent_of_their_mean_size": 13.5}, "CCSD(T) against ωB97M-V": {"on_each_member's_sign": {"agree": 2, "disagree": 0}, "on_each_pair's_order": {"agree": 1, "disagree": 0}, "mean_difference": 1.1, "mean_absolute_difference_as_percent_of_the_mean_size": 8.2, "mean_absolute_difference_in_changes_between_members_as_percent_of_their_mean_size": 19.2}}}, {"quantity": "the product's shortest bond from the centre to that ligand, in Å", "methods_and_checks": ["B3LYP-D4 in C-PCM water, with no outer waters. Each species' form was chosen by ωB97M-V, allowing for outer waters, and so needn't be its lowest without them, or in another method."], "members": [{"member": "B", "note": "In [B(C₄H₄O₆)(OH)₂]⁻.", "B3LYP-D4": 1.502}, {"member": "Sb", "note": "In [Sb(C₄H₃O₆)(OH)]⁻.", "B3LYP-D4": 2.019}]}]}